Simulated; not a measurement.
{"formula": "Mn5W(PO4)6", "space_group": "P1", "property": "effective masses", "method": {"name": "r²SCAN+U without spin–orbit coupling or phonons, as the bare bands' conductivity masses, averaged over each edge's carriers at 300 K", "program": "The DFT code and BoltzTraP2 26.3.1"}, "notes": ["A carrier's mass is the harmonic mean over directions.", "The distance to the next band is the least at one k-point, among the states within 0.1 eV of the edge.", "A density-of-states mass is that of one band with both spins which would hold as many carriers.", "The moments are held in their order, which a real crystal may have lost at 300 K. Another order, even of nearly the same energy, can halve or double a heavy mass.", "Values are capped at 50 mₑ. A heavier mass is only rough, and the interpolation's noise can make it far too light.", "These masses can depend strongly on the U, and with the same U two codes differed by a quarter in one of our tests. Real carriers in such a crystal may hop as small polarons, which are left out.", "Coordinates of k are in the reciprocal axes of the conventional cell.", "The remaining notes are on the crystal's structure and ground state.", "In our tests on oxides of divalent Mn or Ni, the gap in r²SCAN with a U was mostly too narrow, by up to 1.8 eV.", "r²SCAN+U can choose the wrong magnetic order, or give one to a crystal that really has none.", "With a U, an order of the d orbitals can distort a crystal far more than it really does."], "caution": "Some of these results are doubtful; see the notes after them.", "values": {"electron_mass_mₑ": 2.5, "electron_masses_by_direction_mₑ": {"along [011]": 1.1, "at 6° from [110]": 4.9, "at 6° from [101]": 13}, "electron_density_of_states_mass_mₑ": 2.9, "effective_density_of_conduction_states_at_300_K_per_cm3": 1.3e+20, "conduction_bottom_at": "near k = (0.27, 0.37, −0.37)", "distance_to_the_next_conduction_band_of_its_spin_eV": 0.37, "distance_to_the_conduction_bottom_of_the_other_spin_eV": 0.82, "hole_mass_mₑ": 21, "hole_masses_by_direction_mₑ": {"at 11° from [011]": 12, "at 12° from [01−1]": 18, "at 2° from the normal to the bc plane": "over 50"}, "hole_density_of_states_mass_mₑ": 10, "effective_density_of_valence_states_at_300_K_per_cm3": 8.2e+20, "valence_top_at": "zone-boundary point k = (0, 0, 0.5)", "distance_to_the_next_valence_band_of_its_spin_eV": 0.19, "distance_to_the_valence_top_of_the_other_spin_eV": 0.64}, "structure": {"cell": {"a": 8.543, "b": 8.557, "c": 8.663, "alpha": 91.52, "beta": 118.24, "gamma": 119.57}, "sites": [["Mn", "1a", 0, 0, 0], ["Mn", "1a", 0.005, 0.5147, 0.5007], ["Mn", "1a", 0.4213, 0.7986, 0.2083], ["Mn", "1a", 0.7117, 0.6563, 0.3531], ["Mn", "1a", 0.7505, 0.1722, 0.8887], ["W", "1a", 0.4192, 0.2967, 0.7107], ["P", "1a", 0.205, 0.8932, 0.3985], ["P", "1a", 0.2148, 0.4027, 0.3154], ["P", "1a", 0.497, 0.1967, 0.1037], ["P", "1a", 0.5157, 0.7097, 0.9047], ["P", "1a", 0.9128, 0.1213, 0.605], ["P", "1a", 0.92, 0.6056, 0.808], ["O", "1a", 0.0284, 0.7274, 0.4149], ["O", "1a", 0.0479, 0.2379, 0.1273], ["O", "1a", 0.0916, 0.4622, 0.3503], ["O", "1a", 0.0933, 0.9537, 0.247], ["O", "1a", 0.1051, 0.6119, 0.9647], ["O", "1a", 0.1607, 0.1939, 0.6923], ["O", "1a", 0.2667, 0.1373, 0.0258], ["O", "1a", 0.307, 0.3248, 0.4757], ["O", "1a", 0.3074, 0.6765, 0.7559], ["O", "1a", 0.3489, 0.0596, 0.5947], ["O", "1a", 0.3602, 0.8611, 0.3964], ["O", "1a", 0.4094, 0.5591, 0.322], ["O", "1a", 0.5265, 0.5435, 0.8333], ["O", "1a", 0.5334, 0.0442, 0.1399], ["O", "1a", 0.5379, 0.2405, 0.9391], ["O", "1a", 0.5483, 0.6996, 0.0907], ["O", "1a", 0.6579, 0.388, 0.2594], ["O", "1a", 0.7052, 0.9004, 0.9263], ["O", "1a", 0.7084, 0.4028, 0.7622], ["O", "1a", 0.7781, 0.9305, 0.4569], ["O", "1a", 0.8814, 0.112, 0.7639], ["O", "1a", 0.8929, 0.7614, 0.847], ["O", "1a", 0.8946, 0.2739, 0.5323], ["O", "1a", 0.8975, 0.5929, 0.6201]], "relaxed_in": "r²SCAN+U (U = 1.7 eV on Mn and 3 eV on W)", "starting_structure": "a calculated one from the Materials Project"}, "ground_state": {"method": "r²SCAN+U", "program": "dft", "energy_above_hull_meV_per_atom": 54, "magnetic_order": "ferrimagnetic", "kind_of_order_is_decided_in_this_method": false}, "notes_on_the_results": {"notes": ["Holes, whose edge lies at the zone-boundary point k = (0, 0, 0.5): 12.3 mₑ at 11° from [011], 17.6 at 12° from [01−1] and 140 at 2° from the normal to the bc plane, with a harmonic mean of 20.6. Their density-of-states mass, that of one band with both spins which would hold as many carriers as all their valleys do, is 10.2 mₑ. At the edge's own wavevector, the next band of its spin lies 0.26 eV lower. Among the states within 0.1 eV of the edge, that vertical distance falls to about 0.19 eV. The other spin's edge lies about 0.64 eV lower.", "HSE06 puts the conduction bottom at zone-boundary point k = (0, 0.5, −0.5), so the electrons' masses may differ from these.", "The gap of these bands, 0.40 eV, is well under HSE06's, 1.66, but HSE06 can overstate the gaps of such compounds, so either may be the nearer.", "The real crystal may be a metal, without these band edges.", "The remaining notes are on the crystal's structure and ground state.", "The crystal's relaxation began in space group R3 with 36 atoms in the primitive cell, and didn't keep that symmetry."], "on_the_method": {"known_error": "We have no test on magnets or on bands as narrow as its holes', whose masses depend strongly on the functional and the U, and whose real carriers often hop as small polarons."}}, "run_times": {"this_property": ["r²SCAN+U single point with band energies, 6 runs (36 atoms, 108 k-points, spin-polarised): from 92 s (bands at 1 k-point) to 7.8 min (bands at 320 k-points) on 16 vCPUs (AMD EPYC), summing to 29 min.", "BoltzTraP2, band interpolation and Boltzmann transport (36 atoms, 4 bands, 589 irreducible k-points): 7 s on 4 vCPUs (AMD EPYC).", "Together these used 7.8 vCPU-hours."]}}